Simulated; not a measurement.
{"formula": "RbPb2P5O15", "space_group": "Pc", "property": "orbital make-up of the electronic states", "method": {"name": "r²SCAN, with Löwdin's projections of the states", "program": "our DFT code", "known_error": "In our tests on 61 crystals, our DFT code and VASP agreed within 0.05 eV on a centre and 1 point on a share nine times in ten, but another choice of orbitals often changes a share by 10 to 60% of itself, and typically moves a centre by 0.1 eV, or by 0.3 for an early metal's d and 0.7 for a metal's p."}, "notes": ["Our DFT code projects the states on free atoms' orbitals, made orthogonal by Löwdin's method, and our own script averages over energy, so counts and shares are approximate.", "A shell's centre is the mean energy of the middle 80% of its filled states, over all its element's atoms, and its marks are the means around their 10% and 90% points. Its count includes its share of the bonds, so a formally empty shell has one too.", "Energies are from the valence-band top, and states are counted down to −12 eV, or −17 for Rb 4p and Pb 6s. A shell may have gaps between its marks, so its centre is a mean and needn't be a level. Weight in a distant band can pull a mark far out, and the centre too.", "The shares of the highest filled and the lowest empty state are means over any states that are degenerate with them. Those within 0.3 eV can differ, since a flatter band nearby can outweigh that state.", "The rest of the states lies in shells that aren't named, such as most elements' outer s, or in no orbital, as between the atoms. Most metals' empty p shells aren't projected on, so their neighbours' counts and shares take in part of that weight.", "These states are calculated without spin–orbit coupling, which would split Pb 6p and Rb 4p.", "The remaining notes are on the crystal's structure and ground state.", "The gap in r²SCAN is typically 20 to 30% too narrow, by our tests.", "With spin–orbit coupling a gap in r²SCAN is usually too narrow, so it needn't be nearer the real one than the gap without."], "caution": "Some of these results are doubtful; see the notes after them.", "values": {"filled_shells": {"Rb 4p": {"electrons_per_atom": 6.0, "centre_eV": -8.14, "lower_mark_eV": -8.2, "upper_mark_eV": -7.8}, "Pb 6s": {"electrons_per_atom": 1.9, "centre_eV": -4.74, "lower_mark_eV": -7.2, "upper_mark_eV": -0.5}, "Pb 6p": {"electrons_per_atom": 0.8, "centre_eV": -3.73, "lower_mark_eV": -6.1, "upper_mark_eV": -1.3}, "P 3p": {"electrons_per_atom": 1.2, "centre_eV": -5.88, "lower_mark_eV": -10.4, "upper_mark_eV": -2.1}, "O 2p": {"electrons_per_atom": 5.0, "centre_eV": -3.1, "lower_mark_eV": -7.5, "upper_mark_eV": -0.8}}, "shares_within_0.3_eV_of_the_valence_band_top_percent": {"O 2p": 81, "Pb 6s": 15, "P 3p": 1, "Pb 6p": 1, "the rest": 2}, "shares_within_0.3_eV_of_the_conduction_band_bottom_percent": {"Pb 6p": 74, "O 2p": 5, "P 3p": 2, "the rest": 18}, "shares_of_the_highest_filled_state_percent": {"O 2p": 79, "Pb 6s": 17, "P 3p": 1, "the rest": 2}, "shares_of_the_lowest_empty_state_percent": {"Pb 6p": 76, "O 2p": 4, "P 3p": 3, "the rest": 18}}, "structure": {"cell": {"a": 8.582, "b": 7.149, "c": 13.67, "beta": 128.18}, "sites": [["Rb", "2a", 0.0072, 0.1396, 0.0059], ["Pb", "2a", 0.19, 0.3326, 0.3681], ["Pb", "2a", 0.596, 0.3517, 0.2851], ["P", "2a", 0.1044, 0.3957, 0.6029], ["P", "2a", 0.4061, 0.1401, 0.992], ["P", "2a", 0.4298, 0.1516, 0.7887], ["P", "2a", 0.7675, 0.3607, 0.6168], ["P", "2a", 0.8166, 0.0358, 0.1959], ["O", "2a", 0.019, 0.4328, 0.471], ["O", "2a", 0.2079, 0.447, 0.1945], ["O", "2a", 0.2461, 0.2182, 0.6496], ["O", "2a", 0.2977, 0.0329, 0.4786], ["O", "2a", 0.3413, 0.2106, 0.861], ["O", "2a", 0.3895, 0.3014, 0.0551], ["O", "2a", 0.4377, 0.0562, 0.2841], ["O", "2a", 0.5741, 0.3542, 0.4893], ["O", "2a", 0.6041, 0.2705, 0.834], ["O", "2a", 0.6338, 0.0929, 0.0575], ["O", "2a", 0.799, 0.1116, 0.2904], ["O", "2a", 0.7918, 0.1849, 0.6985], ["O", "2a", 0.8268, 0.4724, 0.1976], ["O", "2a", 0.9338, 0.3067, 0.6021], ["O", "2a", 0.9984, 0.0843, 0.2099]], "relaxed_in": "r²SCAN", "starting_structure": "a measured one from the Crystallography Open Database"}, "ground_state": {"method": "r²SCAN", "program": "our DFT code", "energy_above_hull_meV_per_atom": 10, "magnetic_order": "none"}, "notes_on_the_results": {"notes": ["What a shell has below the lowest energy that is counted, as in the 2s bands of N, O and F, is left out, so its count can be short. That limit may run through a band here, so the marks and centres of P 3p may depend on it.", "The highest energy at which Rb 4p holds most of the states is −8.04 eV, and the next band begins 0.35 eV above that.", "The remaining notes are on the crystal's structure and ground state.", "The ground state's band edges weren't searched for again with spin–orbit coupling, so its gap with that may be too wide."]}, "run_times": {"this_property": ["Our DFT code, r²SCAN single point with density of states (46 atoms, 36 k-points, 336-point k-mesh for the density of states): 4.6 min on 16 vCPUs (AMD EPYC)."]}}